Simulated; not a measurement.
{"formula": "Ta2Nb4Mo", "space_group": "P-1", "property": "plasma frequency and Fermi velocity", "method": {"name": "r²SCAN", "program": "The DFT code and BoltzTraP2 26.3.1", "known_error": "In our tests on 28 metals, its plasma frequencies missed the measured ones by 13% in the median and were mostly too high, most of all in the magnets Fe and FeSn, at 1.7 and 2.6 times the measured."}, "notes": ["The sums over the Fermi surface are at 300 K, without spin–orbit coupling. The plasma frequency is Drude's, unscreened. All electrons are taken to have one mean free path λ, which isn't calculated. Correlations that make electrons heavier are left out."], "caution": "Some of these results are doubtful; see the notes after them.", "values": {"plasma_frequency_eV": 6.59, "rms_fermi_velocity_1e5_m_per_s": 5.03, "resistivity_times_mean_free_path_1e-16_ohm_m2": 6.37, "lowest_plasma_frequency_eV": 6.4, "highest_plasma_frequency_eV": 6.75, "resistivity_times_mean_free_path_along_best_axis_1e-16_ohm_m2": 6.05, "resistivity_times_mean_free_path_along_worst_axis_1e-16_ohm_m2": 6.57}, "structure": {"cell": {"a": 2.881, "b": 7.062, "c": 7.076, "alpha": 117.52, "beta": 98.13, "gamma": 97.09}, "sites": [["Ta", "2i", 0.281, 0.7168, 0.1379], ["Nb", "2i", 0.1283, 0.8608, 0.5756], ["Nb", "2i", 0.4378, 0.5749, 0.7151], ["Mo", "1a", 0, 0, 0]], "relaxed_in": "r²SCAN", "starting_structure": "a calculated one from the Alexandria database"}, "ground_state": {"method": "r²SCAN", "program": "dft", "energy_above_hull_meV_per_atom": 37, "magnetic_order": "none"}, "notes_on_the_results": {"notes": ["The plasma frequency is 6.75 eV at 21° from the normal to the ab plane, 6.62 at 13° from b and 6.40 at 13° from the normal to the bc plane, with a root mean square of 6.59. On their own k-mesh, these sums have 1.16 states per eV and atom at the Fermi level.", "The resistivity times λ is 6.05 × 10⁻¹⁶ Ω m² at 26° from [1−1−1], 6.49 at 15° from b and 6.57 at 30° from [101], with a harmonic mean of 6.37.", "A check of the slopes at some points suggests that the interpolation makes the plasma frequency about 5% too low."]}, "run_times": {"this_property": ["r²SCAN single point with band energies, 22 runs (7 atoms, 420 k-points): from 12 s (bands at 320 k-points) to 33 s (bands at 1,779 k-points) on 16 vCPUs (AMD EPYC), summing to 7.6 min.", "BoltzTraP2, band interpolation and Boltzmann transport, 3 runs (7 atoms, 9 bands): from 12 s (338 irreducible k-points) to 49 s (2,705 irreducible k-points) on 4 vCPUs (AMD EPYC), summing to 77 s.", "BoltzTraP2, band interpolation and Boltzmann transport, 2 runs (7 atoms, 9 bands): 3.5 min (7,868 irreducible k-points) and 12 min (16,010 irreducible k-points) on 32 vCPUs (AMD EPYC).", "Together these used 10 vCPU-hours."]}}